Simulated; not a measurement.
{"formula": "Lu2SiO5", "space_group": "P2_1/c", "property": "point defect", "of": {"defect": "C on O's site", "site": ["O", "4e", 0.2884, 0.0599, 0.3023]}, "method": {"name": "HSE06 supercell at one k-point, with the atoms held where r²SCAN left them after a search in PBEsol, and corrected for its size", "program": "VASP 6.6.1, with our DFT code for the band gap and the permittivities, and pydefect 0.10.1 for the correction"}, "notes": ["The remaining notes are on the crystal's structure and ground state.", "A real form can lie above another if it is made at high pressure or temperature. DFT can also misrank two forms, as r²SCAN puts rutile above anatase, and hcp Co above bcc.", "The gap in r²SCAN is typically 20 to 30% too narrow, by our tests."], "caution": "Some of these results are doubtful; see the notes after them.", "values": {"host_band_gap_eV": 6.35, "stable_charges": null, "transition_levels": [{"charges": "+4/+3", "above_valence_band_eV": 1.43, "below_conduction_band_eV": 4.92}, {"charges": "+3/+2", "above_valence_band_eV": 2.08, "below_conduction_band_eV": 4.27}, {"charges": "+2/-1", "above_valence_band_eV": null, "below_conduction_band_eV": null}, {"charges": "-1/-2", "above_valence_band_eV": 4.26, "below_conduction_band_eV": 2.09}]}, "structure": {"cell": {"a": 9.044, "b": 6.636, "c": 6.609, "beta": 101.55}, "sites": [["Lu", "4e", 0.0328, 0.1187, 0.2296], ["Lu", "4e", 0.3557, 0.141, 0.0082], ["Si", "4e", 0.2978, 0.5966, 0.0002], ["O", "4e", 0.1081, 0.1216, 0.925], ["O", "4e", 0.1152, 0.6455, 0.9769], ["O", "4e", 0.2884, 0.0599, 0.3023], ["O", "4e", 0.3565, 0.0632, 0.6842], ["O", "4e", 0.3993, 0.704, 0.5031]], "relaxed_in": "r²SCAN", "starting_structure": "a measured one from the Crystallography Open Database"}, "ground_state": {"method": "r²SCAN", "program": "our DFT code", "energy_above_hull_meV_per_atom": 19, "magnetic_order": "none"}, "notes_on_the_results": {"notes": ["Charges from +4 to −2 were calculated, in a supercell of 128 atoms whose images lie 12.1 Å apart. There, at one mean-value k-point, away from Γ, VASP relaxed 24 defect structures with PBEsol, and then, with r²SCAN, the best at each charge that the defect held. A relaxation stops, often at its first step in the second functional, once it is predicted to gain under 4 meV more in the first or 8 meV in the second, and that gain is counted. One that runs out of steps may have up to 50 meV left. The size correction (after Kumagai and Oba) uses a static permittivity of 10.6 to 12.7 by axis. Of three sites it is on the one that is lowest at a charge of −2, by 0.44 and 0.61 eV in PBEsol. Its other charges were started only there, and on another site its levels may differ. Of the five sites that O has, only three were calculated.", "VASP then ran HSE06 on eight of the defect's structures and on the perfect cell, with the atoms held. Those are the states that were stable in r²SCAN or might become so, and the hybrid hasn't tested any other charge. The valence-band top is the perfect cell's highest level, moved by r²SCAN's step from its k-point to the true top, and the gap of 6.3 eV is HSE06's by our DFT code.", "The study in r²SCAN has these doubts. The closed shell at a charge of 0 came out unstable beside a stable open one, from whose structure it wasn't started. So a lower form or spin of it may have been missed, and its energy and levels aren't settled. That charge may be the lowest in mid-gap, so the energy there isn't settled. The hybrid ran only on its structures, so a level beside a charge of 0 isn't settled here either.", "As the Fermi level rises through the gap, the defect's charge seems to go from +4 to +3, then +2, then −1, then −2. (+4/+3) lies 1.43 eV above the valence-band top and 4.92 eV below the conduction-band bottom. (+3/+2) lies 2.08 eV above the valence-band top and 4.27 eV below the conduction-band bottom. (+2/−1) isn't settled, and came out 3.17 eV above the valence-band top and 3.17 eV below the conduction-band bottom. It takes more than one electron at once (negative U), and there the charge +1 lies 0.53 eV higher and 0 lies 0.40 eV higher. (−1/−2) lies 4.26 eV above the valence-band top and 2.09 eV below the conduction-band bottom.", "Counting from the valence-band top, the study from r²SCAN's energies, in the same gap, has (+4/+3) at 1.37 eV; (+3/+2) at 2.11 eV; (+2/−1) at 3.03 eV; (−1/−2) at 4.26 eV. Not all of that study's levels are settled.", "At a charge of −2, it has 1 Si at 1.73 Å and 3 Lu at 2.18 to 2.27 Å, where O had 1 Si at 1.66 Å and 3 Lu at 2.22 to 2.41 Å. At a charge of −1, with one unpaired electron and 57% of the atoms' spin on one C, it has 1 Si at 1.76 Å and 3 Lu at 2.22 to 2.36 Å, where O had 1 Si at 1.66 Å and 3 Lu at 2.22 to 2.41 Å. At a charge of +2, it has 2 O at 1.50 to 1.56 Å and 1 Lu at 2.31 Å, where O had 1 Si at 1.66 Å and 3 Lu at 2.22 to 2.41 Å (of which 2 Lu are now 3.39 to 3.83 Å away and 1 Si is now 1.89 Å away), and lies 1.5 Å off the site, and one O atom has moved 0.7 Å towards the defect's site. At a charge of +3, with one unpaired electron and 55% of the atoms' spin on one C, it has 2 O at 1.40 to 1.44 Å, where O had 1 Si at 1.66 Å and 3 Lu at 2.22 to 2.41 Å (of which 3 Lu are now 2.47 to 4.02 Å away and 1 Si is now 1.95 Å away), and lies 1.7 Å off the site, and one O atom has moved 0.7 Å towards the defect's site. At a charge of +4, it has 2 O at 1.28 to 1.34 Å and 1 Lu at 2.59 Å, where O had 1 Si at 1.66 Å and 3 Lu at 2.22 to 2.41 Å (of which 2 Lu are now 2.59 to 2.69 Å away and 1 Si is now 3.35 Å away), and lies 1.7 Å off the site, and one Lu atom has moved 1.0 Å away from the defect's site.", "At a charge of +4, HSE06 leaves a force of 0.9 eV/Å, net of any in the perfect cell, on an atom, so that state might gain up to some tenths of an eV by relaxing.", "No charge more positive than +4 was calculated, though it may reach one, so a level may be missing. Only the nearest neighbours are listed, so longer bonds may be left out.", "HSE06 often makes so wide a gap too narrow, by a few tenths of an eV or, in the widest, by over 2 eV, so levels may lie further from one edge or both than is given, and one just inside the true gap may be missed.", "The remaining notes are on the crystal's structure and ground state.", "The crystal lies 19 meV per atom above another structure of this formula, a measured one (COD 2300211) in space group C2/c."], "on_the_method": {"known_error": "Only two deep acceptors' levels were checked, which were 0.06 and 0.13 eV deeper than measured."}}, "run_times": {"this_property": ["Our DFT code, r²SCAN single point (32 atoms, 24 k-points): 24 s on 4 vCPUs (AMD EPYC).", "Our DFT code, HSE06 single point with band energies (32 atoms, 18 k-points, bands at 2 k-points): 2.9 min on 16 vCPUs (AMD EPYC).", "Our DFT code, r²SCAN single point with band energies (32 atoms, 54 k-points, bands at 4 k-points): 13 s on 16 vCPUs (AMD EPYC).", "Our DFT code, r²SCAN DFPT Γ-point phonons, permittivity and Born charges with their ground state (32 atoms, 24 k-points, further k-points of its own for the field's response): 2.2 min on 16 vCPUs (AMD EPYC).", "pydefect, finite-size charge corrections, 39 runs: 2 to 9 s each on 4 vCPUs, summing to 2.1 min.", "Its runs, timed or not, include those on the perfect crystal, and the semilocal search for the defect's structures."]}}